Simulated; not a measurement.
{"series": "OH replaced by Cl, on Si(111), with one OH on each top Si atom", "what_changes": "the coverage", "about": "These values are gathered from the members' own records, and the series may have further members that aren't given here. A pair of members is compared in the methods that have both. The methods disagree on it if two put it in opposite orders, each by more than any stated margin, and it's otherwise too close to tell if one is within that margin. Signs are counted likewise. A percentage is null where the mean size is within the margin. Agreement between methods doesn't show that they're right.", "quantities": [{"quantity": "the mean energy of OH(surface) + HCl(g) → Cl(surface) + H₂O(g), in eV", "methods_and_checks": ["r²SCAN+rVV10, on the lowest structures that a search on learned potentials and DFT's relaxations found. A mean or a change counts from the starting surface. RPBE, rev-vdW-DF2 and HSE06 are single points on the r²SCAN+rVV10 structures and lattice, and of those only rev-vdW-DF2 has dispersion. The cell keeps the untreated lattice, so a modified layer can be strained. Energies have no zero-point, thermal or spin–orbit terms, and none is a barrier. Against measurements, r²SCAN+rVV10 overbound atoms on metals by a mean 12% of their bonds (28% for halogens), where RPBE erred by 5%, and its shifts of levels were off by 38%. Both missed our marks. No binding energy was checked on a semiconductor."], "members": [{"member": "0.9 per nm², or 1/9 for each (1×1) cell of the unreconstructed face", "note": "The added atoms lie on the surface, and break none of its back bonds.", "r²SCAN+rVV10": -0.2, "RPBE": -0.15, "rev-vdW-DF2": -0.21, "HSE06": -0.18}, {"member": "2.6 per nm², or 1/3 for each (1×1) cell of the unreconstructed face", "note": "The added atoms lie on the surface, and break none of its back bonds.", "r²SCAN+rVV10": -0.19, "RPBE": -0.14, "rev-vdW-DF2": -0.2, "HSE06": -0.16}, {"member": "5.2 per nm², or 2/3 for each (1×1) cell of the unreconstructed face", "note": "The added atoms lie on the surface, and break none of its back bonds.", "r²SCAN+rVV10": -0.16, "RPBE": -0.11, "rev-vdW-DF2": -0.17, "HSE06": -0.13}, {"member": "7.8 per nm², or 1 for each (1×1) cell of the unreconstructed face", "note": "The added atoms lie on the surface, and break none of its back bonds.", "r²SCAN+rVV10": -0.14, "RPBE": -0.08, "rev-vdW-DF2": -0.15, "HSE06": -0.11}], "agreement": {"margin": 0.03, "all methods": {"on_each_member's_sign": {"agree": 4, "disagree": 0}, "on_each_pair's_order": {"agree": 3, "disagree": 0, "too_close_to_tell": 3}}, "RPBE against r²SCAN+rVV10": {"on_each_member's_sign": {"agree": 4, "disagree": 0}, "on_each_pair's_order": {"agree": 3, "disagree": 0, "too_close_to_tell": 3}, "mean_difference": 0.0525, "mean_absolute_difference_as_percent_of_the_mean_size": 30.4, "mean_absolute_difference_in_changes_between_members_as_percent_of_their_mean_size": 14.3}, "rev-vdW-DF2 against r²SCAN+rVV10": {"on_each_member's_sign": {"agree": 4, "disagree": 0}, "on_each_pair's_order": {"agree": 3, "disagree": 0, "too_close_to_tell": 3}, "mean_difference": -0.01, "mean_absolute_difference_as_percent_of_the_mean_size": 5.8, "mean_absolute_difference_in_changes_between_members_as_percent_of_their_mean_size": 0.0}, "HSE06 against r²SCAN+rVV10": {"on_each_member's_sign": {"agree": 4, "disagree": 0}, "on_each_pair's_order": {"agree": 3, "disagree": 0, "too_close_to_tell": 3}, "mean_difference": 0.0275, "mean_absolute_difference_as_percent_of_the_mean_size": 15.9, "mean_absolute_difference_in_changes_between_members_as_percent_of_their_mean_size": 14.3}}}, {"quantity": "the rise of the vacuum level over the slab's inside, in eV", "methods_and_checks": ["r²SCAN+rVV10, on the lowest structures that a search on learned potentials and DFT's relaxations found. A mean or a change counts from the starting surface. RPBE, rev-vdW-DF2 and HSE06 are single points on the r²SCAN+rVV10 structures and lattice, and of those only rev-vdW-DF2 has dispersion. The cell keeps the untreated lattice, so a modified layer can be strained. Energies have no zero-point, thermal or spin–orbit terms, and none is a barrier. Against measurements, r²SCAN+rVV10 overbound atoms on metals by a mean 12% of their bonds (28% for halogens), where RPBE erred by 5%, and its shifts of levels were off by 38%. Both missed our marks. No binding energy was checked on a semiconductor."], "members": [{"member": "0.9 per nm², or 1/9 for each (1×1) cell of the unreconstructed face", "r²SCAN+rVV10": 0.24, "RPBE": 0.23, "rev-vdW-DF2": 0.22, "HSE06": 0.24}, {"member": "2.6 per nm², or 1/3 for each (1×1) cell of the unreconstructed face", "r²SCAN+rVV10": 0.67, "RPBE": 0.65, "rev-vdW-DF2": 0.64, "HSE06": 0.67}, {"member": "5.2 per nm², or 2/3 for each (1×1) cell of the unreconstructed face", "r²SCAN+rVV10": 1.09, "RPBE": 1.05, "rev-vdW-DF2": 1.03, "HSE06": 1.09}, {"member": "7.8 per nm², or 1 for each (1×1) cell of the unreconstructed face", "r²SCAN+rVV10": 1.47, "RPBE": 1.41, "rev-vdW-DF2": 1.39, "HSE06": 1.46}], "agreement": {"margin": 0.03, "all methods": {"on_each_member's_sign": {"agree": 4, "disagree": 0}, "on_each_pair's_order": {"agree": 6, "disagree": 0}}, "RPBE against r²SCAN+rVV10": {"on_each_member's_sign": {"agree": 4, "disagree": 0}, "on_each_pair's_order": {"agree": 6, "disagree": 0}, "mean_difference": -0.0325, "mean_absolute_difference_as_percent_of_the_mean_size": 3.7, "mean_absolute_difference_in_changes_between_members_as_percent_of_their_mean_size": 4.1}, "rev-vdW-DF2 against r²SCAN+rVV10": {"on_each_member's_sign": {"agree": 4, "disagree": 0}, "on_each_pair's_order": {"agree": 6, "disagree": 0}, "mean_difference": -0.0475, "mean_absolute_difference_as_percent_of_the_mean_size": 5.5, "mean_absolute_difference_in_changes_between_members_as_percent_of_their_mean_size": 5.1}, "HSE06 against r²SCAN+rVV10": {"on_each_member's_sign": {"agree": 4, "disagree": 0}, "on_each_pair's_order": {"agree": 6, "disagree": 0}, "mean_difference": -0.0025, "mean_absolute_difference_as_percent_of_the_mean_size": 0.3, "mean_absolute_difference_in_changes_between_members_as_percent_of_their_mean_size": 0.7}}}, {"quantity": "the energy to take off SiCl(g), in eV", "methods_and_checks": ["r²SCAN+rVV10. Each value is one local removal from the lowest structure that a search found, with ligands from within 5 Å. What stays behind was only relaxed, so a value is an upper bound, and can jump by several eV between members with the atom that was within reach and how well its hole heals. All the methods share those structures, so their agreement doesn't make such a jump a trend in etching. None has been checked against a measurement. RPBE, rev-vdW-DF2 and HSE06 are single points on the r²SCAN+rVV10 structures and lattice, and of those only rev-vdW-DF2 has dispersion. The cell keeps the untreated lattice, so a modified layer can be strained. Energies have no zero-point, thermal or spin–orbit terms, and none is a barrier."], "members": [{"member": "0.9 per nm², or 1/9 for each (1×1) cell of the unreconstructed face", "note": "Bonds cut: 3 Si–Si. It had 1 of its 1 ligand already. For this product no atom was tried with its neighbours' ligands, which could cost less. Its own record lists a doubt.", "r²SCAN+rVV10": 6.31, "RPBE": 5.04, "rev-vdW-DF2": 5.7, "HSE06": 6.15}, {"member": "2.6 per nm², or 1/3 for each (1×1) cell of the unreconstructed face", "note": "Bonds cut: 3 Si–Si. It had 1 of its 1 ligand already. For this product no atom was tried with its neighbours' ligands, which could cost less. Its own record lists a doubt.", "r²SCAN+rVV10": 6.27, "RPBE": 4.99, "rev-vdW-DF2": 5.67, "HSE06": 6.1}, {"member": "5.2 per nm², or 2/3 for each (1×1) cell of the unreconstructed face", "note": "Bonds cut: 3 Si–Si. It had 1 of its 1 ligand already. For this product no atom was tried with its neighbours' ligands, which could cost less. Its own record lists a doubt.", "r²SCAN+rVV10": 6.25, "RPBE": 4.91, "rev-vdW-DF2": 5.64, "HSE06": 6.06}, {"member": "7.8 per nm², or 1 for each (1×1) cell of the unreconstructed face", "note": "Bonds cut: 3 Si–Si. It had 1 of its 1 ligand already. For this product no atom was tried with its neighbours' ligands, which could cost less. Its own record lists a doubt.", "r²SCAN+rVV10": 6.27, "RPBE": 4.87, "rev-vdW-DF2": 5.66, "HSE06": 6.06}], "agreement": {"margin": 0.03, "all methods": {"on_each_member's_sign": {"agree": 4, "disagree": 0}, "on_each_pair's_order": {"agree": 2, "disagree": 0, "too_close_to_tell": 4}}, "RPBE against r²SCAN+rVV10": {"on_each_member's_sign": {"agree": 4, "disagree": 0}, "on_each_pair's_order": {"agree": 3, "disagree": 0, "too_close_to_tell": 3}, "mean_difference": -1.32, "mean_absolute_difference_as_percent_of_the_mean_size": 21.1, "mean_absolute_difference_in_changes_between_members_as_percent_of_their_mean_size": null}, "rev-vdW-DF2 against r²SCAN+rVV10": {"on_each_member's_sign": {"agree": 4, "disagree": 0}, "on_each_pair's_order": {"agree": 2, "disagree": 0, "too_close_to_tell": 4}, "mean_difference": -0.607, "mean_absolute_difference_as_percent_of_the_mean_size": 9.7, "mean_absolute_difference_in_changes_between_members_as_percent_of_their_mean_size": null}, "HSE06 against r²SCAN+rVV10": {"on_each_member's_sign": {"agree": 4, "disagree": 0}, "on_each_pair's_order": {"agree": 3, "disagree": 0, "too_close_to_tell": 3}, "mean_difference": -0.182, "mean_absolute_difference_as_percent_of_the_mean_size": 2.9, "mean_absolute_difference_in_changes_between_members_as_percent_of_their_mean_size": null}}}, {"quantity": "the energy to take off SiCl₂(g), in eV", "methods_and_checks": ["r²SCAN+rVV10. Each value is one local removal from the lowest structure that a search found, with ligands from within 5 Å. What stays behind was only relaxed, so a value is an upper bound, and can jump by several eV between members with the atom that was within reach and how well its hole heals. All the methods share those structures, so their agreement doesn't make such a jump a trend in etching. None has been checked against a measurement. RPBE, rev-vdW-DF2 and HSE06 are single points on the r²SCAN+rVV10 structures and lattice, and of those only rev-vdW-DF2 has dispersion. The cell keeps the untreated lattice, so a modified layer can be strained. Energies have no zero-point, thermal or spin–orbit terms, and none is a barrier."], "members": [{"member": "2.6 per nm², or 1/3 for each (1×1) cell of the unreconstructed face", "note": "Bonds cut: 3 Si–Si, 1 Si–O and 2 Si–Cl. It had none of its 2 ligands, and took 2 from other atoms. Its own record lists a doubt.", "RPBE": 4.26, "rev-vdW-DF2": 4.93, "HSE06": 5.2}, {"member": "5.2 per nm², or 2/3 for each (1×1) cell of the unreconstructed face", "note": "Bonds cut: 3 Si–Si and 1 Si–Cl. It had 1 of its 2 ligands, and took 1 from other atoms. Its own record lists a doubt.", "r²SCAN+rVV10": 5.94, "RPBE": 4.24, "rev-vdW-DF2": 5.14, "HSE06": 5.61}, {"member": "7.8 per nm², or 1 for each (1×1) cell of the unreconstructed face", "note": "Bonds cut: 3 Si–Si and 1 Si–Cl. It had 1 of its 2 ligands, and took 1 from other atoms. Its own record lists a doubt.", "r²SCAN+rVV10": 5.92, "RPBE": 4.11, "rev-vdW-DF2": 5.12, "HSE06": 5.54}]}, {"quantity": "the energy to take off SiCl₄(g), in eV", "methods_and_checks": ["r²SCAN+rVV10. Each value is one local removal from the lowest structure that a search found, with ligands from within 5 Å. What stays behind was only relaxed, so a value is an upper bound, and can jump by several eV between members with the atom that was within reach and how well its hole heals. All the methods share those structures, so their agreement doesn't make such a jump a trend in etching. None has been checked against a measurement. RPBE, rev-vdW-DF2 and HSE06 are single points on the r²SCAN+rVV10 structures and lattice, and of those only rev-vdW-DF2 has dispersion. The cell keeps the untreated lattice, so a modified layer can be strained. Energies have no zero-point, thermal or spin–orbit terms, and none is a barrier."], "members": [{"member": "5.2 per nm², or 2/3 for each (1×1) cell of the unreconstructed face", "note": "Bonds cut: 3 Si–Cl and 3 Si–Si. It had 1 of its 4 ligands, and took 3 from other atoms. Its own record lists a doubt.", "r²SCAN+rVV10": 6.47, "RPBE": 4.78, "rev-vdW-DF2": 6.1, "HSE06": 6.13}, {"member": "7.8 per nm², or 1 for each (1×1) cell of the unreconstructed face", "note": "Bonds cut: 3 Si–Si and 3 Si–Cl. It had 1 of its 4 ligands, and took 3 from other atoms. Its own record lists a doubt.", "r²SCAN+rVV10": 6.4, "RPBE": 4.55, "rev-vdW-DF2": 6.02, "HSE06": 5.98}], "agreement": {"margin": 0.03, "all methods": {"on_each_member's_sign": {"agree": 2, "disagree": 0}, "on_each_pair's_order": {"agree": 1, "disagree": 0}}, "RPBE against r²SCAN+rVV10": {"on_each_member's_sign": {"agree": 2, "disagree": 0}, "on_each_pair's_order": {"agree": 1, "disagree": 0}, "mean_difference": -1.77, "mean_absolute_difference_as_percent_of_the_mean_size": 27.5, "mean_absolute_difference_in_changes_between_members_as_percent_of_their_mean_size": 228.6}, "rev-vdW-DF2 against r²SCAN+rVV10": {"on_each_member's_sign": {"agree": 2, "disagree": 0}, "on_each_pair's_order": {"agree": 1, "disagree": 0}, "mean_difference": -0.375, "mean_absolute_difference_as_percent_of_the_mean_size": 5.8, "mean_absolute_difference_in_changes_between_members_as_percent_of_their_mean_size": 14.3}, "HSE06 against r²SCAN+rVV10": {"on_each_member's_sign": {"agree": 2, "disagree": 0}, "on_each_pair's_order": {"agree": 1, "disagree": 0}, "mean_difference": -0.38, "mean_absolute_difference_as_percent_of_the_mean_size": 5.9, "mean_absolute_difference_in_changes_between_members_as_percent_of_their_mean_size": 114.3}}}]}